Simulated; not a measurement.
{"material": "amorphous Ti₁O₁.₄₅N₀.₃₆ on GaAs", "family": "amorphous insulators on silicon, germanium and other cubic channels", "design": {"channel": "GaAs", "host": "Ti", "guest": null, "share": 0.3, "nitrogen": 0.2}, "what": "one periodic stack of amorphous Ti₁O₁.₄₅N₀.₃₆ and GaAs(001), with two interfaces", "formula": "Ga48Ti48As40N20O78", "method": "A stack is periodic, with two abrupt interfaces on GaAs(001), and has no native oxide, interlayer, hydrogen or fixed charge. Both of the channel's faces end in Ga. The insulator has just enough extra anions to take the electrons of the faces' cut bonds. The insulator was melted and quenched between the faces by the learned potential PET-MAD, with every mass set to 25 u, under restraints that keep the channel whole, its back bonds free of anions, the anions apart and the film unpolarised. Then r²SCAN relaxed it for up to about eight steps at one k-point, with the channel's inner planes held, and lined up the two sides by the potentials at their atoms. The insulator's edges are medians over 6 cells of the glass alone, which PET-MAD quenched and r²SCAN relaxed. They are from PBE0 with 1/ε∞ of exact exchange, in one snapshot of PET-MAD's zero-point and 300 K vibrations. The channel's edges are HSE06's at r²SCAN's lattice, with the valence edge raised as spin–orbit coupling raises r²SCAN's. The code is our DFT code, but for the channel's lattice and spin–orbit shift and the glass's ε∞, which are VASP's.", "check_against_measurements": {"summary": "This method failed its check, against internal photoemission from one group on 12 channels and photoemission from seven groups on silicon. Between channels, a change in the insulator's conduction edge over the channel's valence edge was 0.68 eV off (root mean square), where 0.5 was allowed and predicting no change gives 0.70. A change of insulator was 0.69 eV off for electrons, against 0.64, and 0.87 for holes, against 0.92. Without silica, both were about twice as far off as predicting no change. Against internal photoemission, the conduction edges of insulators other than silica lay 0.5 eV too low on silicon, on average, and 0.5 eV too high on germanium. Barriers for holes were 0.7 eV too high on average, and Al₂O₃'s and HfO₂'s on silicon 0.9 to 2.3 eV too high. Nine of the alloy channels weren't compared, SiGe among them. The channel's gap, which the barrier for electrons subtracts, is unchecked, as are the density, the permittivity and the bonds.", "properties": {}}, "caveats": ["The potential feels no long-range field, and it sets where the ions near the interface end up, and so the interface's dipole. Melting eight pairs again in r²SCAN moved their mean barriers by up to 0.7 eV, and the standard errors leave that out.", "A stack has a gap if r²SCAN gives it over 0.3 eV at its one k-point. The others are averaged in, and the mean is unsound if they are the majority.", "By our own rule, a cell is partly crystallised if its cations' strongest Bragg peak is over half a perfect crystal's. Glassy ones have 0.15 to 0.4 of it, and some lie between.", "The hybrid's gaps of these glasses can miss those of real films by about 2 eV either way. Silica's is 9.9 eV against a measured 8.9 (Afanas'ev and Stesmans, 2000)."], "this_stack": {"electron_barrier_ev": 0.42, "hole_barrier_ev": 1.785, "r2scan_gap_at_one_k_point_ev": 1.184}, "mean_of_all_stacks": {"electron_barrier_ev": 0.37, "hole_barrier_ev": 1.835, "percent_with_a_gap": 100.0}, "partly_crystallised": false, "strongest_bragg_peak_of_the_cations": 0.254, "mean_atom_of_the_channel_faces": {"bonds_to_insulator_anions": 1.938, "bonds_to_insulator_cations": 0.375, "bonds_along_the_face": 0.0, "share_with_under_four_bonds": 0.062}, "largest_force_left_ev_angstrom": 0.083, "quench_ps": 13.8, "structure_from_learned_potential": {"lattice_angstrom": [[11.336, 0.0, 0.0], [0.0, 11.336, 0.0], [0.0, 0.0, 31.198]], "sites_fractional": [["Ga", 0.9901, 0.023, 0.4635], ["Ga", 0.2171, 0.2076, 0.454], ["Ga", 0.9887, 0.4765, 0.449], ["Ga", 0.2614, 0.7797, 0.4525], ["Ga", 0.4932, 0.9893, 0.454], ["Ga", 0.7666, 0.284, 0.4526], ["Ga", 0.51, 0.5371, 0.4567], ["Ga", 0.7589, 0.7243, 0.4469], ["As", 0.1245, 0.3608, 0.4076], ["As", 0.3735, 0.1182, 0.4092], ["As", 0.112, 0.8865, 0.4122], ["As", 0.3705, 0.6343, 0.4095], ["As", 0.6148, 0.3848, 0.4118], ["As", 0.8784, 0.1378, 0.4089], ["As", 0.6375, 0.8772, 0.4097], ["As", 0.8861, 0.6156, 0.4016], ["Ga", 0.999, 0.2492, 0.3609], ["Ga", 0.2461, 0.9961, 0.364], ["Ga", 0.007, 0.7564, 0.3625], ["Ga", 0.2497, 0.4993, 0.3649], ["Ga", 0.4982, 0.2503, 0.3652], ["Ga", 0.7553, 0.0067, 0.3643], ["Ga", 0.5035, 0.7535, 0.364], ["Ga", 0.744, 0.4957, 0.3623], ["As", 0.125, 0.125, 0.318], ["As", 0.375, 0.375, 0.318], ["As", 0.125, 0.625, 0.318], ["As", 0.375, 0.875, 0.318], ["As", 0.625, 0.125, 0.318], ["As", 0.875, 0.375, 0.318], ["As", 0.625, 0.625, 0.318], ["As", 0.875, 0.875, 0.318], ["Ga", 0.0, 0.0, 0.2725], ["Ga", 0.25, 0.25, 0.2725], ["Ga", 0.0, 0.5, 0.2725], ["Ga", 0.25, 0.75, 0.2725], ["Ga", 0.5, 0.0, 0.2725], ["Ga", 0.75, 0.25, 0.2725], ["Ga", 0.5, 0.5, 0.2725], ["Ga", 0.75, 0.75, 0.2725], ["As", 0.125, 0.375, 0.2271], ["As", 0.375, 0.125, 0.2271], ["As", 0.125, 0.875, 0.2271], ["As", 0.375, 0.625, 0.2271], ["As", 0.625, 0.375, 0.2271], ["As", 0.875, 0.125, 0.2271], ["As", 0.625, 0.875, 0.2271], ["As", 0.875, 0.625, 0.2271], ["Ga", 0.0, 0.25, 0.1817], ["Ga", 0.25, 0.0, 0.1817], ["Ga", 0.0, 0.75, 0.1817], ["Ga", 0.25, 0.5, 0.1817], ["Ga", 0.5, 0.25, 0.1817], ["Ga", 0.75, 0.0, 0.1817], ["Ga", 0.5, 0.75, 0.1817], ["Ga", 0.75, 0.5, 0.1817], ["As", 0.125, 0.125, 0.1363], ["As", 0.375, 0.375, 0.1363], ["As", 0.125, 0.625, 0.1363], ["As", 0.375, 0.875, 0.1363], ["As", 0.625, 0.125, 0.1363], ["As", 0.875, 0.375, 0.1363], ["As", 0.625, 0.625, 0.1363], ["As", 0.875, 0.875, 0.1363], ["Ga", 0.0032, 0.9968, 0.0909], ["Ga", 0.2496, 0.2518, 0.0936], ["Ga", 0.9934, 0.5084, 0.0887], ["Ga", 0.2454, 0.7537, 0.0901], ["Ga", 0.5021, 0.0009, 0.0924], ["Ga", 0.7488, 0.2535, 0.089], ["Ga", 0.5071, 0.4946, 0.092], ["Ga", 0.75, 0.7475, 0.0876], ["As", 0.1262, 0.3761, 0.049], ["As", 0.3764, 0.1299, 0.0503], ["As", 0.1233, 0.879, 0.0407], ["As", 0.381, 0.6237, 0.0514], ["As", 0.6296, 0.3836, 0.0402], ["As", 0.8757, 0.1217, 0.0451], ["As", 0.6137, 0.8744, 0.0454], ["As", 0.8698, 0.6226, 0.0363], ["Ga", 0.0193, 0.2363, 0.0052], ["Ga", 0.2469, 0.0254, 0.0018], ["Ga", 0.9742, 0.7761, 0.9927], ["Ga", 0.2754, 0.4835, 0.0096], ["Ga", 0.4918, 0.2556, 0.0034], ["Ga", 0.7746, 0.9663, 0.0057], ["Ga", 0.4868, 0.7374, 0.9981], ["Ga", 0.7039, 0.533, 0.9853], ["O", 0.693, 0.4839, 0.9273], ["O", 0.9136, 0.0311, 0.8367], ["O", 0.6188, 0.366, 0.7572], ["Ti", 0.4602, 0.3253, 0.6565], ["O", 0.5895, 0.4431, 0.8327], ["Ti", 0.8424, 0.918, 0.6766], ["O", 0.4029, 0.963, 0.6726], ["Ti", 0.118, 0.6697, 0.7777], ["O", 0.8487, 0.8089, 0.8027], ["O", 0.8177, 0.931, 0.7305], ["Ti", 0.6355, 0.2834, 0.8213], ["O", 0.3113, 0.8592, 0.5655], ["Ti", 0.9022, 0.3874, 0.6386], ["O", 0.4993, 0.9563, 0.5906], ["O", 0.0716, 0.2355, 0.8036], ["O", 0.1956, 0.7339, 0.5037], ["O", 0.9449, 0.3266, 0.9655], ["Ti", 0.1844, 0.159, 0.7743], ["O", 0.9018, 0.1263, 0.7611], ["O", 0.1745, 0.7973, 0.8122], ["O", 0.7921, 0.5003, 0.6577], ["N", 0.8547, 0.8775, 0.9636], ["O", 0.4714, 0.0156, 0.8707], ["N", 0.9288, 0.0779, 0.6618], ["Ti", 0.8857, 0.8895, 0.9012], ["Ti", 0.2289, 0.7003, 0.9319], ["Ti", 0.0147, 0.6559, 0.8817], ["Ti", 0.4992, 0.1522, 0.9052], ["Ti", 0.0732, 0.9388, 0.6266], ["Ti", 0.9598, 0.1787, 0.7102], ["O", 0.6168, 0.8806, 0.8141], ["O", 0.4196, 0.7347, 0.6312], ["Ti", 0.3483, 0.5433, 0.7327], ["Ti", 0.4772, 0.1329, 0.5632], ["N", 0.1841, 0.8, 0.6321], ["O", 0.381, 0.8753, 0.4765], ["N", 0.1218, 0.1056, 0.4875], ["Ti", 0.6259, 0.5341, 0.7789], ["Ti", 0.927, 0.1904, 0.8259], ["O", 0.493, 0.2607, 0.5303], ["N", 0.8808, 0.9533, 0.5036], ["N", 0.329, 0.0395, 0.9479], ["N", 0.8762, 0.3199, 0.6952], ["N", 0.7291, 0.0756, 0.5762], ["N", 0.399, 0.3997, 0.715], ["O", 0.2517, 0.5405, 0.9535], ["Ti", 0.7335, 0.4036, 0.7068], ["O", 0.2082, 0.0265, 0.8131], ["O", 0.1731, 0.6352, 0.8809], ["N", 0.7636, 0.5547, 0.7386], ["Ti", 0.5416, 0.0287, 0.6928], ["Ti", 0.2372, 0.9006, 0.7693], ["N", 0.7252, 0.8311, 0.5599], ["Ti", 0.8622, 0.653, 0.785], ["Ti", 0.6631, 0.9432, 0.5998], ["Ti", 0.4516, 0.8759, 0.5332], ["O", 0.2123, 0.6033, 0.585], ["O", 0.8011, 0.7578, 0.6686], ["O", 0.3631, 0.2464, 0.9031], ["O", 0.8513, 0.7311, 0.8937], ["Ti", 0.3737, 0.3697, 0.5255], ["O", 0.4893, 0.5964, 0.7579], ["Ti", 0.912, 0.9596, 0.78], ["Ti", 0.8955, 0.1168, 0.604], ["O", 0.2054, 0.7685, 0.7328], ["Ti", 0.8637, 0.6281, 0.6908], ["O", 0.9964, 0.6232, 0.8205], ["O", 0.388, 0.8984, 0.7902], ["N", 0.0617, 0.1459, 0.5855], ["O", 0.446, 0.5027, 0.5084], ["O", 0.0536, 0.9398, 0.7631], ["Ti", 0.4029, 0.9055, 0.9254], ["Ti", 0.1681, 0.2777, 0.6066], ["O", 0.4893, 0.205, 0.6142], ["O", 0.2658, 0.5974, 0.6816], ["N", 0.722, 0.6229, 0.8178], ["O", 0.0165, 0.5454, 0.5008], ["N", 0.9868, 0.6714, 0.7362], ["N", 0.3576, 0.7777, 0.9619], ["Ti", 0.1596, 0.0677, 0.5442], ["O", 0.2742, 0.8448, 0.8905], ["Ti", 0.3365, 0.872, 0.6265], ["Ti", 0.2892, 0.1089, 0.6827], ["N", 0.5526, 0.0068, 0.511], ["O", 0.0706, 0.395, 0.6266], ["Ti", 0.006, 0.3633, 0.915], ["O", 0.553, 0.1725, 0.9589], ["Ti", 0.5079, 0.9901, 0.8072], ["O", 0.9074, 0.9289, 0.6025], ["N", 0.0088, 0.6116, 0.654], ["O", 0.1222, 0.1884, 0.7152], ["Ti", 0.2193, 0.1552, 0.9249], ["Ti", 0.7073, 0.7773, 0.8437], ["Ti", 0.3304, 0.406, 0.9251], ["O", 0.7378, 0.1766, 0.4937], ["O", 0.6291, 0.6461, 0.4713], ["O", 0.9203, 0.4865, 0.5788], ["O", 0.6115, 0.3557, 0.6709], ["O", 0.2475, 0.3488, 0.5657], ["O", 0.2212, 0.5504, 0.7702], ["O", 0.0753, 0.7265, 0.9483], ["O", 0.6789, 0.9712, 0.6597], ["O", 0.845, 0.2705, 0.6074], ["Ti", 0.1716, 0.7602, 0.5578], ["Ti", 0.332, 0.5987, 0.6286], ["O", 0.2758, 0.2513, 0.6496], ["Ti", 0.1648, 0.9213, 0.8583], ["O", 0.302, 0.3249, 0.479], ["O", 0.1394, 0.0621, 0.8909], ["O", 0.8501, 0.4089, 0.4791], ["O", 0.3143, 0.2458, 0.7769], ["Ti", 0.7257, 0.0368, 0.5174], ["N", 0.4521, 0.1756, 0.6994], ["O", 0.097, 0.9172, 0.5603], ["O", 0.4142, 0.465, 0.6254], ["O", 0.0308, 0.8455, 0.8749], ["O", 0.5354, 0.1707, 0.7964], ["O", 0.7893, 0.2712, 0.8138], ["O", 0.4454, 0.4882, 0.9009], ["O", 0.0123, 0.8626, 0.6763], ["O", 0.0082, 0.7097, 0.5674], ["O", 0.169, 0.3299, 0.9186], ["O", 0.7129, 0.5479, 0.5496], ["Ti", 0.0488, 0.5708, 0.6002], ["O", 0.1362, 0.144, 0.9787], ["O", 0.5592, 0.994, 0.7449], ["O", 0.9692, 0.5159, 0.9022], ["O", 0.2147, 0.0229, 0.6384], ["O", 0.6084, 0.2304, 0.8755], ["O", 0.7383, 0.9126, 0.8851], ["O", 0.5615, 0.9, 0.9445], ["Ti", 0.4555, 0.2731, 0.7485], ["Ti", 0.6709, 0.7869, 0.9336], ["Ti", 0.1076, 0.7269, 0.684], ["O", 0.9465, 0.2578, 0.8787], ["Ti", 0.6005, 0.5379, 0.8855], ["O", 0.3176, 0.1037, 0.554], ["O", 0.8301, 0.6987, 0.5044], ["O", 0.3763, 0.3658, 0.9805], ["N", 0.603, 0.7061, 0.8859], ["Ti", 0.8885, 0.8383, 0.5468], ["N", 0.6304, 0.6789, 0.9763], ["Ti", 0.8716, 0.5263, 0.5243], ["O", 0.5094, 0.7345, 0.5397], ["O", 0.2608, 0.0346, 0.734], ["Ti", 0.6655, 0.684, 0.5314]]}, "structure_after_r2scan": {"lattice_angstrom": [[11.336, 0.0, 0.0], [0.0, 11.336, 0.0], [0.0, 0.0, 31.198]], "sites_fractional": [["Ga", 0.986, 0.0151, 0.465], ["Ga", 0.2128, 0.2016, 0.4546], ["Ga", 0.9899, 0.4751, 0.4493], ["Ga", 0.2623, 0.7748, 0.4505], ["Ga", 0.495, 0.9846, 0.4542], ["Ga", 0.7645, 0.2783, 0.4524], ["Ga", 0.5071, 0.53, 0.459], ["Ga", 0.7552, 0.7175, 0.4475], ["As", 0.1246, 0.358, 0.4084], ["As", 0.3733, 0.1161, 0.4105], ["As", 0.1112, 0.8842, 0.4124], ["As", 0.3718, 0.6287, 0.4096], ["As", 0.6129, 0.3813, 0.4125], ["As", 0.8765, 0.1327, 0.4098], ["As", 0.6366, 0.8724, 0.4101], ["As", 0.8864, 0.6138, 0.4023], ["Ga", 0.9974, 0.2475, 0.3615], ["Ga", 0.2459, 0.9958, 0.3643], ["Ga", 0.0058, 0.7551, 0.3626], ["Ga", 0.2486, 0.4973, 0.3648], ["Ga", 0.4966, 0.2486, 0.3654], ["Ga", 0.7533, 0.004, 0.3642], ["Ga", 0.5019, 0.7507, 0.3641], ["Ga", 0.743, 0.4937, 0.363], ["As", 0.125, 0.125, 0.318], ["As", 0.375, 0.375, 0.318], ["As", 0.125, 0.625, 0.318], ["As", 0.375, 0.875, 0.318], ["As", 0.625, 0.125, 0.318], ["As", 0.875, 0.375, 0.318], ["As", 0.625, 0.625, 0.318], ["As", 0.875, 0.875, 0.318], ["Ga", 0.0, 0.0, 0.2725], ["Ga", 0.25, 0.25, 0.2725], ["Ga", 0.0, 0.5, 0.2725], ["Ga", 0.25, 0.75, 0.2725], ["Ga", 0.5, 0.0, 0.2725], ["Ga", 0.75, 0.25, 0.2725], ["Ga", 0.5, 0.5, 0.2725], ["Ga", 0.75, 0.75, 0.2725], ["As", 0.125, 0.375, 0.2271], ["As", 0.375, 0.125, 0.2271], ["As", 0.125, 0.875, 0.2271], ["As", 0.375, 0.625, 0.2271], ["As", 0.625, 0.375, 0.2271], ["As", 0.875, 0.125, 0.2271], ["As", 0.625, 0.875, 0.2271], ["As", 0.875, 0.625, 0.2271], ["Ga", 0.0, 0.25, 0.1817], ["Ga", 0.25, 0.0, 0.1817], ["Ga", 0.0, 0.75, 0.1817], ["Ga", 0.25, 0.5, 0.1817], ["Ga", 0.5, 0.25, 0.1817], ["Ga", 0.75, 0.0, 0.1817], ["Ga", 0.5, 0.75, 0.1817], ["Ga", 0.75, 0.5, 0.1817], ["As", 0.125, 0.125, 0.1363], ["As", 0.375, 0.375, 0.1363], ["As", 0.125, 0.625, 0.1363], ["As", 0.375, 0.875, 0.1363], ["As", 0.625, 0.125, 0.1363], ["As", 0.875, 0.375, 0.1363], ["As", 0.625, 0.625, 0.1363], ["As", 0.875, 0.875, 0.1363], ["Ga", 0.0029, 0.9962, 0.0901], ["Ga", 0.2498, 0.2513, 0.0941], ["Ga", 0.9928, 0.509, 0.0884], ["Ga", 0.2444, 0.7532, 0.0898], ["Ga", 0.5026, 0.0004, 0.0924], ["Ga", 0.7493, 0.2522, 0.089], ["Ga", 0.5067, 0.4945, 0.0921], ["Ga", 0.7493, 0.7476, 0.087], ["As", 0.1265, 0.3752, 0.05], ["As", 0.375, 0.1281, 0.0509], ["As", 0.1214, 0.8765, 0.0392], ["As", 0.38, 0.6229, 0.0512], ["As", 0.6293, 0.3817, 0.0409], ["As", 0.8743, 0.1198, 0.0442], ["As", 0.6122, 0.8748, 0.0443], ["As", 0.8687, 0.6234, 0.0354], ["Ga", 0.0219, 0.2347, 0.0064], ["Ga", 0.2475, 0.0236, 0.0021], ["Ga", 0.9698, 0.7778, 0.9901], ["Ga", 0.275, 0.48, 0.0101], ["Ga", 0.49, 0.2541, 0.0046], ["Ga", 0.7713, 0.9671, 0.0031], ["Ga", 0.4879, 0.7353, 0.9979], ["Ga", 0.7049, 0.5286, 0.9865], ["O", 0.6883, 0.4712, 0.9301], ["O", 0.9051, 0.012, 0.8424], ["O", 0.6147, 0.3534, 0.757], ["Ti", 0.4523, 0.3088, 0.6575], ["O", 0.5848, 0.4282, 0.8337], ["Ti", 0.8492, 0.9084, 0.6766], ["O", 0.4172, 0.9359, 0.676], ["Ti", 0.1149, 0.6624, 0.7775], ["O", 0.8283, 0.7992, 0.8016], ["O", 0.8164, 0.9284, 0.7298], ["Ti", 0.6322, 0.2719, 0.8241], ["O", 0.3176, 0.8267, 0.566], ["Ti", 0.894, 0.3742, 0.6377], ["O", 0.4952, 0.9372, 0.5913], ["O", 0.0646, 0.2313, 0.8138], ["O", 0.1967, 0.7203, 0.5008], ["O", 0.951, 0.3349, 0.9688], ["Ti", 0.1658, 0.1663, 0.7757], ["O", 0.8914, 0.1149, 0.7693], ["O", 0.1777, 0.7931, 0.8108], ["O", 0.7861, 0.4904, 0.6571], ["N", 0.8516, 0.8813, 0.96], ["O", 0.4635, 0.0078, 0.8702], ["N", 0.9153, 0.074, 0.6649], ["Ti", 0.8809, 0.8866, 0.8961], ["Ti", 0.225, 0.6913, 0.9309], ["Ti", 0.0085, 0.6464, 0.8819], ["Ti", 0.4942, 0.1405, 0.9082], ["Ti", 0.0901, 0.917, 0.6244], ["Ti", 0.9335, 0.1714, 0.7156], ["O", 0.5741, 0.8452, 0.8153], ["O", 0.422, 0.7094, 0.6329], ["Ti", 0.3424, 0.526, 0.7329], ["Ti", 0.4763, 0.1178, 0.5635], ["N", 0.1877, 0.7785, 0.6312], ["O", 0.38, 0.8717, 0.4754], ["N", 0.1161, 0.1016, 0.4889], ["Ti", 0.6205, 0.5188, 0.779], ["Ti", 0.9212, 0.1759, 0.8331], ["O", 0.4886, 0.2502, 0.5332], ["N", 0.8754, 0.9458, 0.5054], ["N", 0.3301, 0.0317, 0.9479], ["N", 0.857, 0.3103, 0.6961], ["N", 0.7273, 0.0567, 0.5781], ["N", 0.392, 0.3808, 0.7152], ["O", 0.2462, 0.5332, 0.9541], ["Ti", 0.7216, 0.3988, 0.7051], ["O", 0.1816, 0.0227, 0.8091], ["O", 0.1699, 0.6278, 0.8806], ["N", 0.7569, 0.5461, 0.7389], ["Ti", 0.5537, 0.0076, 0.6973], ["Ti", 0.2156, 0.902, 0.7655], ["N", 0.7331, 0.8021, 0.5686], ["Ti", 0.8529, 0.6427, 0.7854], ["Ti", 0.6594, 0.9246, 0.6007], ["Ti", 0.4482, 0.8678, 0.5314], ["O", 0.2085, 0.5842, 0.5834], ["O", 0.805, 0.7484, 0.6702], ["O", 0.3619, 0.2385, 0.905], ["O", 0.8557, 0.7236, 0.8956], ["Ti", 0.37, 0.3593, 0.5284], ["O", 0.4818, 0.5795, 0.7582], ["Ti", 0.8985, 0.9477, 0.7821], ["Ti", 0.8993, 0.1004, 0.6067], ["O", 0.1982, 0.7611, 0.7321], ["Ti", 0.863, 0.6164, 0.6912], ["O", 0.9916, 0.6234, 0.8202], ["O", 0.37, 0.9245, 0.7841], ["N", 0.0691, 0.1255, 0.5905], ["O", 0.4424, 0.4921, 0.5106], ["O", 0.0363, 0.9159, 0.7634], ["Ti", 0.4, 0.8953, 0.9242], ["Ti", 0.1611, 0.2614, 0.6118], ["O", 0.4693, 0.1803, 0.6164], ["O", 0.2605, 0.5837, 0.6824], ["N", 0.717, 0.6063, 0.818], ["O", 0.0155, 0.5367, 0.5029], ["N", 0.9831, 0.6581, 0.7362], ["N", 0.3592, 0.7664, 0.96], ["Ti", 0.163, 0.0582, 0.544], ["O", 0.2709, 0.8377, 0.8899], ["Ti", 0.3492, 0.8525, 0.6258], ["Ti", 0.3101, 0.0803, 0.68], ["N", 0.5575, 0.997, 0.5119], ["O", 0.0626, 0.3812, 0.6291], ["Ti", 0.0019, 0.353, 0.9159], ["O", 0.5508, 0.1657, 0.9612], ["Ti", 0.4973, 0.9834, 0.808], ["O", 0.92, 0.9208, 0.603], ["N", 0.0058, 0.6021, 0.6535], ["O", 0.0828, 0.2101, 0.7259], ["Ti", 0.218, 0.1472, 0.9249], ["Ti", 0.6858, 0.7642, 0.8418], ["Ti", 0.3251, 0.3992, 0.9257], ["O", 0.7399, 0.1806, 0.4974], ["O", 0.6292, 0.6359, 0.4718], ["O", 0.9158, 0.4753, 0.5793], ["O", 0.601, 0.3442, 0.6685], ["O", 0.2463, 0.3156, 0.5691], ["O", 0.2164, 0.5408, 0.7708], ["O", 0.0718, 0.7172, 0.948], ["O", 0.6802, 0.9536, 0.6598], ["O", 0.8447, 0.2555, 0.6065], ["Ti", 0.174, 0.7425, 0.5549], ["Ti", 0.3245, 0.582, 0.6288], ["O", 0.2646, 0.2237, 0.6558], ["Ti", 0.1616, 0.9137, 0.8569], ["O", 0.2968, 0.3147, 0.4827], ["O", 0.1409, 0.0551, 0.8897], ["O", 0.8496, 0.4044, 0.4774], ["O", 0.3082, 0.2343, 0.778], ["Ti", 0.7275, 0.0379, 0.5181], ["N", 0.46, 0.1536, 0.7024], ["O", 0.1092, 0.9047, 0.5578], ["O", 0.4003, 0.4442, 0.6256], ["O", 0.0303, 0.8369, 0.8741], ["O", 0.5318, 0.1602, 0.7978], ["O", 0.788, 0.2634, 0.82], ["O", 0.4407, 0.4803, 0.9018], ["O", 0.0207, 0.8569, 0.6751], ["O", 0.0082, 0.7026, 0.5675], ["O", 0.1652, 0.3204, 0.9181], ["O", 0.7101, 0.531, 0.5486], ["Ti", 0.0435, 0.5598, 0.5996], ["O", 0.136, 0.1399, 0.9789], ["O", 0.5792, 0.9798, 0.7496], ["O", 0.9648, 0.502, 0.8985], ["O", 0.2381, 0.9938, 0.6337], ["O", 0.6044, 0.2171, 0.8777], ["O", 0.7289, 0.894, 0.8801], ["O", 0.562, 0.8923, 0.9423], ["Ti", 0.4508, 0.2561, 0.7501], ["Ti", 0.6734, 0.7799, 0.9338], ["Ti", 0.107, 0.7138, 0.6829], ["O", 0.9346, 0.2323, 0.8877], ["Ti", 0.5979, 0.5228, 0.8872], ["O", 0.3256, 0.0687, 0.548], ["O", 0.8271, 0.6894, 0.5054], ["O", 0.3731, 0.3613, 0.9815], ["N", 0.6045, 0.6876, 0.8881], ["Ti", 0.887, 0.8266, 0.5489], ["N", 0.6336, 0.676, 0.9774], ["Ti", 0.8678, 0.5135, 0.5238], ["O", 0.5136, 0.7298, 0.5366], ["O", 0.2271, 0.0364, 0.7262], ["Ti", 0.6672, 0.6714, 0.5328]]}, "definitions": "The barrier for holes is the channel's valence edge less the insulator's, and that for electrons is the insulator's conduction edge less the channel's. By our own rule, the glass's valence edge passes over one filled level for every 20 anions, which in oxides usually puts it 0.2 to 0.7 eV under the highest, and with nitrogen can put it further. Its conduction edge passes over up to as many empty levels that are spread over fewer than ten atoms.", "run_times": ["r²SCAN and HSE06 on the channel's crystal in our DFT code (8 atoms): 46 s on 16 vCPUs (Intel Xeon).", "melt, quench and vibrations of the glass with PET-MAD, 6 runs (107 atoms): 2,569 to 3,257 s each on 4 vCPUs (AMD EPYC).", "r²SCAN relaxation of the glass in our DFT code, 6 runs (107 atoms): 249 to 757 s each on 16 vCPUs (AMD EPYC).", "levels of the glass in our DFT code, once with HSE06 and twice with dielectric-dependent PBE0, 6 runs (107 atoms): 299 to 1,063 s each on 16 vCPUs (AMD EPYC, Intel Xeon).", "melt and quench of the insulator on the channel with PET-MAD, 10 runs (234 atoms): 559 to 3,916 s each on 16 vCPUs (AMD EPYC, Intel Xeon).", "r²SCAN relaxation of the stack in our DFT code, 10 runs (234 atoms): 244 to 543 s each on 16 vCPUs (AMD EPYC)."]}